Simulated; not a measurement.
{"formula": "Pr2O3", "space_group": "P-3m1", "property": "band gap", "method": {"name": "HSE06, without phonons or spin–orbit coupling", "program": "our DFT code", "known_error": "In our tests on crystals other than halides to which it gave 4 to 6 eV, HSE06 missed 14 measured band gaps by 0.4 eV on average, nearly always too narrow, and 28 edges of absorption by as much, either way."}, "notes": ["Real 4f levels can lie within the gap, and absorb light below it.", "The remaining notes are on the crystal's structure and ground state.", "Pr is calculated as trivalent, with its 4f electrons held in the core, so their moment and levels are left out. Its PAW file is pslibrary's, regenerated with an added f projector that was set by agreement with VASP.", "Pr's filled 4f level can really lie above the anions' bands, and narrow the gap greatly. Pr₂O₃'s measured optical gap is 3.9 eV (quoted by Boust et al., arXiv:2110.00400), while in our test HSE06 gave 5.3 with Pr's 4f shell frozen."], "values": {"band_gap_eV": 5.18, "gap_type": "indirect", "valence_top_at": "Γ", "conduction_bottom_at": "K", "least_direct_gap_eV": 5.54, "least_direct_gap_at": "K"}, "measured": ["The measured optical gap is 3.9 eV, at an unstated temperature, on a single crystal, taken here to be of the form with space group P-3m1 (quoted by Boust et al., arXiv:2110.00400, 2021). The calculation holds the 4f electrons of Pr in the core, and so leaves out their levels, which may set a measured gap.", "A measured optical gap includes the effect of vibrations, which usually narrow it, by as much as 1 eV in the widest gaps. The exciton's binding lowers it too, and only some calculations include that. It can lie above a calculated one where the gap is indirect or forbidden, or where it is read from a Tauc plot, which depends on the kind of transition that is assumed.", "Measured: band gap 3.9 eV (single crystal, optical absorption edge)."], "structure": {"cell": {"a": 3.895, "c": 6.086}, "sites": [["Pr", "2d", "1/3", "2/3", 0.2476], ["O", "1a", 0, 0, 0], ["O", "2d", "1/3", "2/3", 0.6453]], "relaxed_in": "r²SCAN", "starting_structure": "a calculated one from the Materials Project"}, "ground_state": {"method": "r²SCAN", "program": "our DFT code", "energy_above_hull_meV_per_atom": 0, "band_gap_eV": 4.17, "magnetic_order_without_4f_moments": "none"}, "run_times": {"this_property": ["Our DFT code, HSE06 single point with band energies (5 atoms, 75 k-points, bands at 8 k-points): 32 s on 16 vCPUs (AMD EPYC)."]}}